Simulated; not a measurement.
{"film": "amorphous HfO₂", "guest": "Sc", "method": "Plane-wave PAW DFT in our DFT code, at Γ, in fixed periodic cells with one added atom of the guest. Many starts were proposed by a learned potential, and r²SCAN found every structure here, with a cutoff of 330 eV, coarse grids and a held total spin. Energies are single points at those structures, with a free spin and the program's search for lower electronic states, in r²SCAN, r²SCAN+rVV10 and PBEsol at 570 eV, and in HSE06 and DD-PBE0 at 510 eV. (The cutoffs are smooth, and the program's warnings quote their upper ends, 10% higher.) Another method may prefer another site, spin or path than r²SCAN's. DD-PBE0 is PBE0 with 1/ε∞ of exact exchange, here 0.23. A full shell with a wide gap was tested for a magnetic state only in r²SCAN. There is no spin–orbit coupling, and no thermal or zero-point term. A cell's highest filled and lowest empty Kohn–Sham levels are given where they lie at the guest, shifted for its images, which can put them outside the gap.", "cells": "The film is modelled by 6 periodic cells, with no surface, which were chosen from 12 for a low energy and a wide gap. First the learned potential PET-MAD-S 1.6 quenched them from the melt at a median rate of about 70 K/ps, with springs to keep hot anions from pairing. r²SCAN, in an earlier build of our DFT code, then aged each by keeping whichever of over 100 local disturbances lowered it, and r²SCAN+rVV10 relaxed it to zero stress. This record uses 4 of them.", "check_against_measurements": "We found no measured energy of solution or charge level to check these against. Ten ions' bonds in silica, two silicate glasses and As₂Se₃ were a mean of 3.7% from those in X-ray absorption, and mostly too long, which missed our mark of 3%. The measured ions have compensating charges nearby, which these lack, and six are in a glass of another composition.", "known_errors": "Cells scatter by a median 0.14 eV, and in 10 trials another seed's first search moved the stablest energy by a mean of 0.15 eV (each about 6% of a typical one), and at worst by 0.65 eV. In cells four times as large, 9 energies at charge +1 moved by a mean of 0.02 eV (about 1%), 16 at +2 by 0.10 eV (2%), and 10 at higher charges by 0.25 eV (5%), and at worst by 0.53 eV. About a tenth of charged sites have a potential that is centred away from the guest, and can be further off. VASP's r²SCAN, at the same structures, differed from 21 energies of solution by a mean of 0.04 eV (1.5%). A search twice as hard found a site over 0.1 eV lower for 16 of 81 charges, and ended that much higher for 3. Real films have rarer and deeper sites, and other defects, than a few small cells do, and their density may differ.", "film_alone": {"atoms_in_a_cell": {"Hf": 36, "O": 72}, "density_g_per_cm3": 9.71, "r²SCAN_permittivity_at_Γ_as_a_median_of_three_cells": {"static": 19.0, "optical": 4.43}, "gap_at_Γ_eV": {"r²SCAN": 4.46, "r²SCAN+rVV10": 4.43, "PBEsol": 3.91, "HSE06": 5.57, "DD-PBE0": 6.14}}, "definitions": "An energy of solution is that of moving one atom from its own crystal (hcp Sc, relaxed in each semilocal method on a dense mesh), or from the vacuum, to the lowest site found in a cell. Any electrons go to or from the middle of that method's gap. A real contact sets another Fermi level, and each eV higher adds the charge × 1 eV, so a negative energy needn't mean that the metal dissolves. A charge is the whole cell's, and needn't be the guest's oxidation state. Its images are corrected by Kumagai and Oba's scheme. Charges from 0 to +3 were tried. A learned potential relaxed over 100 starts in a cell, in its voids and its bonds, and at each charge r²SCAN relaxed the lowest few and some others. In cell 1 r²SCAN also started from low sites found there for Ru, Rh and Mo. In cell 2 r²SCAN also started from low sites found there for Ir, Pt and Ga. In cell 3 r²SCAN also started from low sites found there for Zr, Sn and Rh. In cell 4 r²SCAN also started from low sites found there for In, Nb and Bi. The guest replaces no atom, so a slow reaction with the film could end lower. A charge has values only if r²SCAN leaves no loose electron, hole or spin in the film in at least half of the cells, though the film's own bonds may take up or give a pair of electrons. A level under 0 or over the gap lies in a band. Two of the film's atoms count as bonded up to 0.33 Å over their covalent radii's sum, unless both are Si, Ge, B or P and they share two or more N, O or C neighbours. A bond is listed as broken or made only if their distance also changes by over 0.5 Å, and a metal's contacts with metals, Si or Ge aren't listed.", "stablest_charge_at_mid-gap": {"r²SCAN": "+3", "r²SCAN+rVV10": "+3", "PBEsol": "+3", "HSE06": "+3", "DD-PBE0": "+3"}, "its_mean_energy_of_solution_eV": {"from_its_crystal": {"r²SCAN": -4.78, "r²SCAN+rVV10": -5.04, "PBEsol": -4.65}, "from_the_free_atom": {"r²SCAN": -8.79, "r²SCAN+rVV10": -9.23, "PBEsol": -9.19, "HSE06": -8.86, "DD-PBE0": -8.85}}, "references'_moments_μB": {"the_free_atom": 1.0, "an_atom_of_its_crystal": {"r²SCAN": 0.7, "r²SCAN+rVV10": 0.7, "PBEsol": 0.0}}, "methods_agree_on": {"the_sign_from_its_crystal": true, "the_sign_from_the_free_atom": true}, "by_charge": {"+3": {"mean_from_its_crystal_eV": {"r²SCAN": -4.78, "r²SCAN+rVV10": -5.04, "PBEsol": -4.65}, "mean_from_the_free_atom_eV": {"r²SCAN": -8.79, "r²SCAN+rVV10": -9.23, "PBEsol": -9.19, "HSE06": -8.86, "DD-PBE0": -8.85}, "r²SCAN_lowest_sites": {"cell 1": {"from_its_crystal_eV": -3.36, "charge_correction_in_that_eV": 0.9, "film's_bonds_changed": {"broken": {"Hf–O": 2}, "made": {"Hf–O": 2}}, "neighbours_Å": "O 2.02, O 2.09, O 2.10, O 2.11, O 2.23, O 2.25", "guest's_Bader_charge_e": 2.11, "cell's_moment_μB": 0, "atoms_within_3.6_Å_of_the_guest_xyz": "O 1.83 -0.58 -0.61; O 0.15 1.97 0.70; O 0.11 -1.08 1.80; O -0.76 -1.84 -0.68; O -0.82 0.30 -2.06; O -1.98 0.05 1.06; Hf -1.56 -2.09 1.20; O 1.73 1.66 -1.69; O 2.44 0.65 1.75; Hf 1.64 -0.14 -2.72; Hf -1.63 2.04 1.86; Hf -2.33 -1.33 -1.92; O -1.66 2.64 -1.12; Hf 3.28 1.06 -0.26; Hf 0.33 3.27 -1.07"}, "cell 2": {"charge_correction_in_that_eV": 0.72, "film's_bonds_changed": {"broken": {"Hf–O": 25}, "made": {"Hf–O": 29}}, "neighbours_Å": "O 2.00, O 2.04, O 2.08, O 2.17, O 2.18, O 2.18, O 2.67", "guest's_Bader_charge_e": 2.09, "cell's_moment_μB": 0, "atoms_within_3.6_Å_of_the_guest_xyz": "O 1.74 0.99 -0.03; O -1.52 1.37 0.01; O 0.20 -0.06 2.06; O -1.59 -1.37 0.56; O -0.24 0.49 -2.11; O 0.50 -1.67 -1.30; O 1.83 -1.58 1.15; Hf -2.94 -0.18 -0.44; Hf 2.51 0.34 1.78; Hf 0.17 -2.22 2.31; Hf 1.49 -0.50 -2.96; Hf 1.91 -2.91 -0.49; Hf -1.49 2.60 -1.94; O 0.49 2.92 -2.01"}, "cell 3": {"from_its_crystal_eV": -4.06, "charge_correction_in_that_eV": 0.95, "film's_bonds_changed": {"broken": {"Hf–O": 4}, "made": {"Hf–O": 2}}, "neighbours_Å": "O 1.94, O 2.04, O 2.13, O 2.16, O 2.21, O 2.90", "guest's_Bader_charge_e": 2.09, "cell's_moment_μB": 0, "atoms_within_3.6_Å_of_the_guest_xyz": "O -0.40 0.83 -1.71; O -1.67 -1.11 0.39; O -1.20 1.22 1.28; O 1.22 0.67 1.65; O 0.66 -2.10 -0.03; O 2.35 1.36 -1.03; O 0.64 2.99 -0.13; Hf -0.20 -2.43 1.97; O -1.02 -0.88 2.85; Hf 2.47 2.08 0.87; Hf -2.79 0.00 1.85; Hf 0.82 2.50 -2.11; Hf -0.25 1.03 3.32; Hf -1.12 3.22 0.93; O 1.96 -2.12 2.08; Hf -3.02 -1.59 -1.06"}, "cell 4": {"from_its_crystal_eV": -5.61, "charge_correction_in_that_eV": 0.68, "film's_bonds_changed": {"broken": {"Hf–O": 16}, "made": {"Hf–O": 19}}, "neighbours_Å": "O 1.98, O 2.04, O 2.10, O 2.20, O 2.26", "guest's_Bader_charge_e": 2.13, "cell's_moment_μB": 0, "atoms_within_3.6_Å_of_the_guest_xyz": "O -0.78 0.53 -1.73; O 1.97 -0.48 -0.26; O -0.68 -1.97 -0.24; O -1.36 1.54 0.80; O 1.24 1.71 0.79; Hf -2.27 1.90 -1.46; O 1.83 1.96 -1.97; Hf 2.99 1.47 -0.22; O -0.56 -2.22 2.47; O 0.02 -1.62 -2.96; Hf -0.05 3.30 0.72"}}}}, "charges_with_no_value": {"0": "In r²SCAN an electron lies in the film, away from the guest, in most or all of the cells.", "+1": "In r²SCAN an electron lies in the film, away from the guest, in most or all of the cells.", "+2": "In r²SCAN an electron lies in the film, away from the guest, in most or all of the cells."}, "doubts": ["Some of these results are doubtful; see the notes after them."], "notes_on_the_results": {"doubts": ["At charge +3 in cell 2, the film ends 0.28 eV lower in r²SCAN once the guest is taken out again, and that gain isn't counted."]}, "run_times": ["the guest's starting places, by geometry alone, 4 runs: 5 to 6 s each on 4 vCPUs (AMD EPYC 9755).", "relaxations with a learned potential, and not DFT, 32 runs (109 atoms): 3 to 21 s each on one shared H100.", "relaxations at each charge, in r²SCAN at the searches' cutoff, in our DFT code, 4 runs (109 atoms): 53 to 77 s each on one H100.", "relaxations at each charge, in r²SCAN at the searches' cutoff, in our DFT code, 8 runs (109 atoms): 1 to 241 s each on 4 vCPUs (AMD EPYC, AMD EPYC 9755).", "single points in r²SCAN, then r²SCAN+rVV10, then PBEsol, with the search for lower states, in our DFT code, 8 runs (108 to 109 atoms): 116 to 249 s each on 8 vCPUs (AMD EPYC, AMD EPYC 9755).", "single points in HSE06, then DD-PBE0, with the search for lower states, in our DFT code, 4 runs (108 atoms): 16 to 25 s each on one H200.", "relaxations of the film with the guest taken out, in r²SCAN at the searches' cutoff, in our DFT code, 5 runs (108 atoms): 89 to 442 s each on 4 vCPUs (AMD EPYC, AMD EPYC 9755).", "single points in HSE06, then DD-PBE0, with the search for lower states, in our DFT code, 4 runs (109 atoms): 17 to 19 s each on one H100.", "single points in r²SCAN, with the search for lower states, in our DFT code, 4 runs (108 atoms): 71 to 229 s each on 8 vCPUs (AMD EPYC, AMD EPYC 9755, Intel Xeon).", "the free atom in r²SCAN, in our DFT code (1 atoms): 70 s on 8 vCPUs (AMD EPYC).", "the free atom in r²SCAN+rVV10, in our DFT code (1 atoms): 98 s on 8 vCPUs (AMD EPYC).", "the free atom in PBEsol, in our DFT code (1 atoms): 54 s on 8 vCPUs (AMD EPYC).", "the free atom in HSE06, in our DFT code (1 atoms): 101 s on 8 vCPUs (AMD EPYC).", "the free atom in DD-PBE0, in our DFT code (1 atoms): 98 s on 8 vCPUs (AMD EPYC 9755).", "the guest's own crystal, relaxed in r²SCAN, in our DFT code (2 atoms): 36 s on 8 vCPUs (AMD EPYC).", "the guest's own crystal, relaxed in r²SCAN+rVV10, in our DFT code (2 atoms): 35 s on 8 vCPUs (AMD EPYC).", "the guest's own crystal, relaxed in PBEsol, in our DFT code (2 atoms): 18 s on 8 vCPUs (AMD EPYC)."]}